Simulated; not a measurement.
{"formula": "AlO(OH)", "space_group": "Cmc2_1", "property": "spin–orbit splittings at the band edges", "method": {"name": "r²SCAN with spin–orbit coupling", "program": "dft", "known_error": "In our tests on 11 semiconductors with no atom heavier than tellurium, r²SCAN's split-off energies were typically 5% under the measured ones (in Carrier and Wei, arXiv:cond-mat/0403409), while its gaps are usually too narrow, and its spin splittings have had only one test against measurement (Sakano et al., arXiv:1205.3005)."}, "notes": ["The bands, and so the gap, were made self-consistent with spin–orbit coupling, with no atom moved.", "Coordinates of k are in the reciprocal axes of the conventional cell.", "The remaining notes are on the crystal's structure and ground state.", "A real form can lie above another if it is made at high pressure or temperature. DFT can also misrank two forms, as r²SCAN puts rutile above anatase, and hcp Co above bcc.", "The gap in r²SCAN+rVV10 is typically 20 to 30% too narrow, by our tests."], "values": {"r²SCAN_gap_without_the_coupling_eV": 6.24, "r²SCAN_gap_with_the_coupling_eV": 6.24, "valence_top_at": "zone-boundary point k = (0, 1, 0)", "conduction_bottom_at": "Γ", "valence_spin_splitting_meV": 0, "valence_spin_splitting_coefficient_α_eV_Å": "under 0.05", "conduction_spin_splitting_meV": 0, "conduction_spin_splitting_coefficient_α_eV_Å": "under 0.05"}, "structure": {"cell": {"a": 2.86, "b": 11.986, "c": 3.696}, "sites": [["Al", "4a", 0, 0.1811, 0], ["O", "4a", 0, 0.2089, 0.5005], ["O", "4a", 0, 0.4214, 0.496], ["H", "4a", 0, 0.479, 0.6886]], "relaxed_in": "r²SCAN+rVV10", "starting_structure": "a measured one from the Crystallography Open Database"}, "ground_state": {"method": "r²SCAN+rVV10", "program": "dft", "energy_above_hull_meV_per_atom": 14, "magnetic_order": "none"}, "notes_on_the_results": {"notes": ["Without the coupling, neither edge is a threefold level that lies clear of the other bands, so no split-off energy is given.", "Spins at the valence edge: the band's two branches lie within 1 meV of each other. Near the zone-boundary point k = (0, 1, 0) they have no splitting that is linear in k, or one with a coefficient under 0.05 eV Å.", "Spins at the conduction edge: the band's two branches lie within 1 meV of each other. Near Γ they have no splitting that is linear in k, or one with a coefficient under 0.05 eV Å.", "The remaining notes are on the crystal's structure and ground state.", "The crystal lies 14 meV per atom above another structure of this formula, a measured one (COD 9005758) in space group Pnma."]}, "run_times": {"this_property": ["r²SCAN single point, 2 runs (8 atoms): 6 s (162 k-points) and 7 s (640 k-points) on 4 vCPUs (AMD EPYC).", "r²SCAN single point with band energies, 2 runs (8 atoms, 162 k-points): 5 s (bands at 16 k-points) and 8 s (bands at 190 k-points) on 4 vCPUs (AMD EPYC).", "r²SCAN+SOC single point with band energies (8 atoms, 162 k-points, with a search for the band edges over many further k-points): 8 s on 16 vCPUs (AMD EPYC).", "Together these used 3.9 vCPU-minutes."]}}